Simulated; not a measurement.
{"formula": "SnS2", "space_group": "Fd-3m", "property": "point defect", "of": {"defect": "Sn vacancy"}, "method": {"name": "HSE06 supercell at one k-point, with the atoms held where r²SCAN left them after a search in PBEsol, and corrected for its size", "program": "VASP 6.6.1, with our DFT code for the band gap and the permittivities, and pydefect 0.10.1 for the correction", "known_error": "This sort of defect wasn't checked systematically, but donors' levels deeper than 0.1 eV were 0.3 eV from measured ones on average, and anion vacancies' 0.5 eV."}, "notes": ["At a charge of −2 or above, the vacancy's holes can bond the anions around it in many ways. So further starting structures brought those anions together, or moved one towards the empty site. The most promising new structures, if any, were also relaxed in r²SCAN, and count where it finds them clearly lower. A still lower one isn't ruled out.", "The remaining notes are on the crystal's structure and ground state.", "The gap in r²SCAN is typically 20 to 30% too narrow, by our tests."], "caution": "Some of these results are doubtful; see the notes after them.", "values": {"host_band_gap_eV": 2.08, "stable_charges": [4, 2, 0], "further_charges_may_be_stable": true, "transition_levels": [{"charges": "+4/+2", "above_valence_band_eV": 0.31, "below_conduction_band_eV": 1.77}, {"charges": "+2/0", "above_valence_band_eV": 1.08, "below_conduction_band_eV": 1.0}]}, "structure": {"origin_choice": 2, "cell": {"a": 10.44}, "sites": [["Sn", "16c", 0, 0, 0], ["S", "32e", 0.2469, 0.2469, 0.2469]], "relaxed_in": "r²SCAN", "starting_structure": "a calculated one from the Materials Project"}, "ground_state": {"method": "r²SCAN", "program": "our DFT code", "energy_above_hull_meV_per_atom": 0, "magnetic_order": "none"}, "notes_on_the_results": {"notes": ["Charges from +4 to −4 were calculated, in a supercell of 48 atoms whose images lie 10.4 Å apart. There, at one mean-value k-point, away from Γ, VASP relaxed 59 defect structures with PBEsol, and then, with r²SCAN, the best at each charge that the defect held. A relaxation stops, often at its first step in the second functional, once it is predicted to gain under 4 meV more in the first or 8 meV in the second, and that gain is counted. One that runs out of steps may have up to 50 meV left. The size correction (after Kumagai and Oba) uses a static permittivity of 12.6.", "VASP then ran HSE06 on nine of the defect's structures and on the perfect cell, with the atoms held. Those are the states that were stable in r²SCAN or might become so, and the hybrid hasn't tested any other charge. The valence-band top is the perfect cell's highest level, moved by r²SCAN's step from its k-point to the true top, and the gap of 2.1 eV is HSE06's by our DFT code. These values leave out spin–orbit coupling, which hardly changes the ground state's gap.", "As the Fermi level rises through the gap, the defect's charge goes from +4 to +2, then 0. (+4/+2) lies 0.31 eV above the valence-band top and 1.77 eV below the conduction-band bottom. It takes more than one electron at once (negative U), and there the charge +3 lies 0.13 eV higher. (+2/0) lies 1.08 eV above the valence-band top and 1.00 eV below the conduction-band bottom. It takes more than one electron at once, but there the charge +1 lies 0.04 eV higher, so near that a negative U isn't shown. No negative state was found to be stable in the gap (though the crossing (0/−2) lies only 0.03 eV inside the conduction band).", "Counting from the valence-band top, the study from r²SCAN's energies, in the same gap, has (+4/+2) at 0.20 eV; (+2/+1) at 1.05 eV; (+1/0) at 1.08 eV; (0/−2) at 2.05 eV; (−2/−4) at 2.07 eV.", "At a charge of 0, one S atom nearby moves 2.3 Å, into the empty site, and then has 2 S at 2.09 Å. At a charge of +2, one S atom nearby moves 2.8 Å, into the empty site, and then has 3 S at 2.08 to 2.25 Å. At a charge of +4, one S atom nearby moves 2.6 Å, into the empty site, and then has 1 S at 1.95 Å, while one other S atom moves 2.2 Å towards the site, and 5 atoms have between them formed 4 S–S bonds of 1.95 to 2.42 Å.", "At a charge of +2, HSE06 leaves a force of 0.7 eV/Å, net of any in the perfect cell, on an atom, so that state might gain up to some tenths of an eV by relaxing.", "At a charge of +2 it has in effect become S on Sn's site beside a vacancy of S. No barrier to that change was calculated, so a plain vacancy may persist, with other levels. Only the nearest neighbours are listed, so longer bonds may be left out.", "Another form of this crystal is 4 meV per atom lower, so this one may be unstable to a distortion that this supercell can't hold."]}, "run_times": {"this_property": ["Our DFT code, HSE06 single point (12 atoms, 3×3×3 k-mesh): 15 s on 16 vCPUs (AMD EPYC).", "Our DFT code, HSE06 single point with band energies (12 atoms, 3×3×3 k-mesh, bands at 1 k-point): 16 s on 16 vCPUs (AMD EPYC).", "Our DFT code, r²SCAN single point with band energies (12 atoms, 4×4×4 k-mesh, bands at 4 k-points): 7 s on 4 vCPUs (Intel Xeon 6975P-C).", "Our DFT code, r²SCAN DFPT Γ-point phonons, permittivity and Born charges with their ground state (12 atoms, 4×4×4 k-mesh, further k-points of its own for the field's response): 62 s on 4 vCPUs (Intel Xeon 6975P-C).", "pydefect, finite-size charge corrections, 67 runs: 2 to 4 s each on 4 vCPUs, summing to 2.4 min.", "Its runs, timed or not, include those on the perfect crystal, and the semilocal search for the defect's structures."]}}